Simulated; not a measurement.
{"material": "AlN with Be on 12.5% of the cation sites and compensating vacancies on 4.17% of the N sites, stress-free", "wanted": "its permittivity, stiffness and piezoelectric constants", "series": ["AlN with 6 X on cation sites and 2 anion vacancies, in a cell of 48 formula units, stress-free: the element X changes", "AlN with 3n Be on cation sites and n anion vacancies, in a cell of 48 formula units, stress-free: the number n changes", "Wurtzites with 6 Be on cation sites and 2 anion vacancies, in a cell of 48 formula units, stress-free: the host changes"], "method": "Plane-wave PAW DFT in our DFT code, at 0 K, in a neutral periodic cell of 48 formula units, Al42Be6N46, with a smooth cutoff centred at 570 eV (510 in HSE06). Structures were searched with the learned potential PET-MAD, and relaxed on the forces of r²SCAN+rVV10. The cations are in one fixed quasi-random arrangement. Vacancies and guest anions are on the lowest sites that a search of the stress-free phase found. The cell's a and c are relaxed, and it keeps its hexagonal shape. Values in r²SCAN, PBEsol, LDA and HSE06 are each relaxed again in that functional, on its own lattice. Gaps are between the last filled and the first empty level on four k-points that include Γ, after a search for lower electronic states. Optical permittivities and Born charges are by perturbation theory, on k-points that our DFT code refines. The ions' harmonic response, the stiffness and the Berry phases are by finite differences on the k-point (¼, ¼, ¼), and in HSE06 on those four points.", "definitions": "Permittivities are relative and at fixed strain, stiffnesses are at fixed field, and piezoelectric constants are the proper ones. All are those of one domain, with no part from moving walls, hopping defects or a change of phase. Axis 3 is c, from a cation to the anion that it bonds along c, and the tensors are averaged about it. d33f = e33/C33 and e31f = e31 − e33·C13/C33 are a clamped film's, kt² = e33²/(e33² + ε₀·ε33·C33), and the sound speed is the longitudinal one at open circuit. The effective polar frequency is that at which one vibration with all the Born charges' strength would give the ions' part of the permittivity. The shifts are means along axis 3, for a field or a strain along it, and linearity is tested only there. Coordinations are Hoppe's effective ones.", "known_errors": ["Mean errors of r²SCAN+rVV10 against measurements at room temperature, with marks that were set beforehand: undoped wurtzites' stiffness, 5% on 15 values (mark 10%); undoped wurtzites' piezoelectric constants, 17% on 6 values (mark 20%); undoped wurtzites' static permittivity, 8% on 5 values (mark 15%); AlScN's stiffness, 5% on 14 values (mark 10%) and 8% on 6 changes with doping (mark 50%); AlScN's piezoelectric constants e, 10% on 11 values (mark 20%) and 22% on 2 changes with doping (mark 50%); AlScN's piezoelectric constants d, 13% on 7 values (mark 30%); d33 in wurtzite alloys other than AlScN, 57% on 4 values (mark 30%), which misses; their gain in d33, 37% on 6 changes with doping (mark 50%); AlN alloys' coupling, 36% on 7 values (mark 30%) and 65% on 2 changes with doping (mark 50%), which misses; AlN alloys' sound speed, 6% on 5 values (mark 7%) and 20% on 3 changes with doping (mark 50%); AlN alloys' static permittivity, 19% on 8 values (mark 20%); wurtzites' optical permittivity, 12% on 11 values (mark 10%) and 37% on 5 changes with doping (mark 50%), which misses.", "For AlN and its alloys alone, the sizes were off by these amounts: static permittivity −35 to +15% (9 values); constants e −13 to +24% (14 values); constants d −22 to +28% (9 values); coupling −4 to +94% (7 values); stiffness −16 to +14% (19 values); optical permittivity −6 to −3% (3 values).", "Most alloys' measured values are films' or resonators', and laboratories differ by up to about half, so that error may not all be the method's. Strained films, GaN's piezoelectric constants and hosts other than AlN, GaN and ZnO weren't checked against measurements.", "Against denser k-meshes, in three alloys, the semilocal permittivities, stiffnesses and e33 moved by 0.2% at most, and the shears' e by under 2%.", "In 8 polar cells VASP, along our DFT code's patterns of shifts, differed on average by 12.6% in the ions' part of ε33, 1.2% in e33 and 0.3% in C33.", "In 12 nitride alloys, the standard deviation between two or three quasi-random arrangements was 0 to 8% in e33, 1 to 12% in d33f and 0 to 5% in ε33."], "phases": {"wurtzite": {"static_permittivity_33": {"r²SCAN+rVV10": 9.3, "r²SCAN": 9.29, "PBEsol": 9.94, "LDA": 9.68, "HSE06": 9.19}, "static_permittivity_11": {"r²SCAN+rVV10": 7.7, "r²SCAN": 7.71, "PBEsol": 8.2, "LDA": 8.01, "HSE06": 7.63}, "optical_permittivity_33": {"r²SCAN+rVV10": 4.38, "r²SCAN": 4.36, "PBEsol": 4.78, "LDA": 4.68, "HSE06": 4.26}, "optical_permittivity_11": {"r²SCAN+rVV10": 4.19, "r²SCAN": 4.17, "PBEsol": 4.55, "LDA": 4.46, "HSE06": 4.09}, "e33_C_per_m2": {"r²SCAN+rVV10": 1.44, "r²SCAN": 1.39, "PBEsol": 1.52, "LDA": 1.58, "HSE06": 1.44}, "e31_C_per_m2": {"r²SCAN+rVV10": -0.56, "r²SCAN": -0.54, "PBEsol": -0.6, "LDA": -0.62, "HSE06": -0.56}, "e15_C_per_m2": {"r²SCAN+rVV10": -0.27, "r²SCAN": -0.26, "PBEsol": -0.3, "LDA": -0.32, "HSE06": -0.28}, "d33_pm_per_V": {"r²SCAN+rVV10": 5.5, "r²SCAN": 5.3, "PBEsol": 6.5, "LDA": 6.5, "HSE06": 5.6}, "d31_pm_per_V": {"r²SCAN+rVV10": -2.3, "r²SCAN": -2.2, "PBEsol": -2.7, "LDA": -2.7, "HSE06": -2.3}, "d15_pm_per_V": {"r²SCAN+rVV10": -2.5, "r²SCAN": -2.3, "PBEsol": -3.0, "LDA": -3.1, "HSE06": -2.5}, "d33f_pm_per_V": {"r²SCAN+rVV10": 4.17, "r²SCAN": 4.03, "PBEsol": 4.78, "LDA": 4.76, "HSE06": 4.2}, "e31f_C_per_m2": {"r²SCAN+rVV10": -0.99, "r²SCAN": -0.95, "PBEsol": -1.09, "LDA": -1.13, "HSE06": -1.0}, "thickness_coupling_kt2_percent": {"r²SCAN+rVV10": 6.8, "r²SCAN": 6.4, "PBEsol": 7.6, "LDA": 8.1, "HSE06": 6.9}, "C33_GPa": {"r²SCAN+rVV10": 345, "r²SCAN": 345, "PBEsol": 318, "LDA": 332, "HSE06": 343}, "C11_GPa": {"r²SCAN+rVV10": 368, "r²SCAN": 367, "PBEsol": 341, "LDA": 358, "HSE06": 368}, "C12_GPa": {"r²SCAN+rVV10": 132, "r²SCAN": 129, "PBEsol": 127, "LDA": 135, "HSE06": 132}, "C13_GPa": {"r²SCAN+rVV10": 103, "r²SCAN": 101, "PBEsol": 102, "LDA": 108, "HSE06": 105}, "C44_GPa": {"r²SCAN+rVV10": 110, "r²SCAN": 111, "PBEsol": 100, "LDA": 104, "HSE06": 111}, "sound_speed_along_c_km_per_s": {"r²SCAN+rVV10": 10.92, "r²SCAN": 10.91, "PBEsol": 10.56, "LDA": 10.7, "HSE06": 10.89}, "gap_eV": {"r²SCAN+rVV10": 2.43, "r²SCAN": 2.55, "PBEsol": 2.09, "LDA": 2.09, "HSE06": 3.4}, "lattice_constants_A": {"r²SCAN+rVV10": [3.09, 4.937], "r²SCAN": [3.094, 4.944], "PBEsol": [3.099, 4.946], "LDA": [3.074, 4.906], "HSE06": [3.091, 4.933]}, "what_explains_them_in_r²SCAN+rVV10": {"c_over_a": 1.598, "mean_u": 0.3835, "least_and_most_buckling_of_a_column_A": [0.1, 0.74], "volume_per_cation_site_A3": 20.41, "density_g_per_cm3": 3.104, "by_element": {"Al": {"coordination": 3.9, "bond_A": 1.882, "bader_charge_e": 2.5, "born_charge_11_33_e": [2.5, 2.65], "shift_against_N_pm_per_MV_per_cm": 0.22, "shift_against_N_pm_per_percent_of_strain": 0.96}, "Be": {"coordination": 3.1, "bond_A": 1.712, "bader_charge_e": 1.72, "born_charge_11_33_e": [1.6, 1.69], "shift_against_N_pm_per_MV_per_cm": 0.19, "shift_against_N_pm_per_percent_of_strain": 0.37}, "N": {"coordination": 3.9, "bond_A": 1.857, "bader_charge_e": -2.5, "born_charge_11_33_e": [-2.49, -2.64]}}, "largest_shear_stress_that_the_held_shape_leaves_GPa": 0.8, "vacancies'_and_guest_anions'_sites": [{"what": "anion vacancy", "bonded_sites": ["Al", "Be", "Be", "Be"], "nearest_dopant_A": 1.9, "nearest_vacancy_A": 5.8}, {"what": "anion vacancy", "bonded_sites": ["Al", "Al", "Be", "Be"], "nearest_dopant_A": 1.9, "nearest_vacancy_A": 5.8}], "effective_polar_frequency_11_33_per_cm": [678, 608], "ions'_part_of_the_permittivity_33": {"linear": 4.91, "between fields of ±1 MV/cm": 4.92}, "with_the_ions_clamped": {"e33_C_per_m2": -0.38, "C33_GPa": 446}, "ions'_part_of_e33_C_per_m2": {"linear": 1.82, "between strains of ±0.5%": 1.82}}}}, "changes": {"from": "AlN, stress-free", "the wurtzite phase's static permittivity along c": {"r²SCAN+rVV10": 0.15, "r²SCAN": 0.12, "PBEsol": 0.15, "LDA": 0.15, "HSE06": 0.04, "methods_agree_on_the_sign": "too close to tell"}, "the wurtzite phase's e33, in C/m²": {"r²SCAN+rVV10": -0.07, "r²SCAN": -0.07, "PBEsol": -0.07, "LDA": -0.06, "HSE06": -0.09, "methods_agree_on_the_sign": "yes"}, "the wurtzite phase's d33 with its plane clamped, in pm/V": {"r²SCAN+rVV10": 0.25, "r²SCAN": 0.22, "PBEsol": 0.3, "LDA": 0.33, "HSE06": 0.18, "methods_agree_on_the_sign": "yes"}, "the wurtzite phase's thickness coupling kt², in %": {"r²SCAN+rVV10": 0.0, "r²SCAN": 0.0, "PBEsol": 0.0, "LDA": 0.2, "HSE06": -0.2, "methods_agree_on_the_sign": "no"}, "the wurtzite phase's C33, in GPa": {"r²SCAN+rVV10": -39, "r²SCAN": -39, "PBEsol": -36, "LDA": -39, "HSE06": -38, "methods_agree_on_the_sign": "yes"}}, "r²SCAN+rVV10_structure_of_the_wurtzite_phase": {"cell_A": [[9.27, 0.0, 0.0], [0.0, 10.704, 0.0], [0.0, 0.0, 9.874]], "fractional_positions": {"Al": "0.0006 0.9984 0.0012; 0.1687 0.2471 0.0029; 0.0011 0.1659 0.2515; 0.1638 0.4171 0.2503; 0.0057 0.9984 0.4998; 0.1729 0.2497 0.4977; 0.9995 0.1617 0.7505; 0.1375 0.4023 0.7610; 0.9936 0.5010 0.0077; 0.1660 0.7496 0.9998; 0.9938 0.6655 0.2537; 0.1687 0.9143 0.2565; 0.0047 0.5019 0.4951; 0.1731 0.7485 0.5044; 0.0029 0.6687 0.7526; 0.1703 0.9170 0.7463; 0.3332 0.9981 0.9988; 0.4992 0.2490 0.9962; 0.3329 0.1590 0.2559; 0.4684 0.4009 0.2613; 0.4974 0.2495 0.5037; 0.3362 0.1653 0.7477; 0.3351 0.5036 0.9910; 0.5009 0.7502 0.0033; 0.3365 0.6681 0.2513; 0.4986 0.9174 0.2560; 0.4920 0.7492 0.5010; 0.4967 0.9183 0.7464; 0.6660 0.9999 0.0016; 0.8334 0.2522 0.0051; 0.6700 0.1698 0.2525; 0.6617 0.9993 0.5000; 0.8340 0.2492 0.4972; 0.6679 0.1653 0.7500; 0.8353 0.4133 0.7410; 0.6634 0.5010 0.9297; 0.8292 0.7490 0.0065; 0.8327 0.9175 0.2521; 0.6633 0.5020 0.4970; 0.8332 0.7508 0.4985; 0.6590 0.6735 0.7434; 0.8328 0.9153 0.7510", "Be": "0.3343 0.9979 0.5044; 0.5318 0.3915 0.7584; 0.3315 0.5038 0.4579; 0.3334 0.7082 0.7679; 0.8720 0.3971 0.2708; 0.6649 0.7076 0.2710", "N": "0.0010 0.9994 0.1927; 0.1697 0.2498 0.1931; 0.0029 0.1677 0.4420; 0.1767 0.4201 0.4426; 0.9999 0.9977 0.6920; 0.1674 0.2498 0.6909; 0.9998 0.1676 0.9427; 0.1647 0.4176 0.9422; 0.9922 0.4950 0.1978; 0.1653 0.7470 0.1915; 0.0016 0.6685 0.4441; 0.1736 0.9162 0.4461; 0.0006 0.5011 0.6882; 0.1742 0.7459 0.6972; 0.9966 0.6654 0.9451; 0.1661 0.9162 0.9398; 0.3331 0.9973 0.1891; 0.5007 0.2496 0.1884; 0.3359 0.1625 0.4443; 0.4929 0.4207 0.4418; 0.3334 0.0021 0.6874; 0.5020 0.2549 0.6937; 0.3332 0.1660 0.9401; 0.4950 0.4135 0.9270; 0.3335 0.5004 0.1840; 0.5074 0.7477 0.1953; 0.3324 0.6570 0.4411; 0.4940 0.9173 0.4452; 0.4890 0.7490 0.6929; 0.3341 0.6688 0.9347; 0.5007 0.9164 0.9405; 0.6663 0.0029 0.1931; 0.8358 0.2585 0.1965; 0.6655 0.1685 0.4427; 0.8336 0.4176 0.4382; 0.6669 0.9997 0.6922; 0.8357 0.2480 0.6892; 0.6685 0.1679 0.9423; 0.8341 0.4160 0.9356; 0.8236 0.7478 0.1977; 0.6643 0.6683 0.4391; 0.8334 0.9188 0.4428; 0.6597 0.4960 0.7031; 0.8327 0.7484 0.6907; 0.6652 0.6688 0.9372; 0.8328 0.9155 0.9433"}}, "run_times": ["one phase's search with PET-MAD, and its r²SCAN+rVV10 relaxations in our DFT code, 2 runs (94 atoms): 374 to 1,355 s each on 8 vCPUs (AMD EPYC).", "r²SCAN+rVV10 relaxations and responses to fields and strains, for 1 phase, in our DFT code (94 atoms): 543 s on 16 vCPUs (AMD EPYC).", "the phases relaxed again in r²SCAN, in our DFT code, with steps from PET-MAD (94 atoms): 58 s on 8 vCPUs (Intel Xeon).", "r²SCAN relaxations and responses to fields and strains, for 1 phase, in our DFT code (94 atoms): 901 s on 16 vCPUs (Intel Xeon).", "the phases relaxed again in PBEsol, in our DFT code, with steps from PET-MAD (94 atoms): 36 s on 8 vCPUs (Intel Xeon).", "PBEsol relaxations and responses to fields and strains, for 1 phase, in our DFT code (94 atoms): 268 s on 16 vCPUs (AMD EPYC).", "the phases relaxed again in LDA, in our DFT code, with steps from PET-MAD (94 atoms): 29 s on 8 vCPUs (AMD EPYC).", "LDA relaxations and responses to fields and strains, for 1 phase, in our DFT code (94 atoms): 206 s on 16 vCPUs (AMD EPYC).", "HSE06 relaxations and responses to fields and strains, for 1 phase, in our DFT code (94 atoms): 2,348 s on 16 vCPUs (AMD EPYC)."]}